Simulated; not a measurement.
{"formula": "Cs2RbPa2O7", "space_group": "I4/mmm", "property": "optical response and colour of a metal", "method": {"name": "r²SCAN", "program": "dft", "known_error": "In our tests on 21 metals, its reflectance near 633 nm missed the measured one by 4 percentage points in the median, but by 19 to 28 in copper, TiN and AuAl₂, and in an earlier test by 38 in VN."}, "notes": ["The spectrum is that of independent particles, without local fields or spin–orbit coupling. The free electrons' damping isn't calculated, but taken as 0.1 eV. The transitions between bands are smeared by 0.1 eV, and their lifetimes, which would smooth peaks and dips, are left out.", "A reflectance is a flat surface's at normal incidence, and the colour is that of its mirror reflection in daylight. They and ε are means over polarisations. The film is free-standing and has that mean ε, and the sunlight is AM1.5G. The sphere is far smaller than the wavelength, and a value for a range is a mean over photon energy.", "Correlation, which makes the electrons of a narrow f band heavier, is left out, so the real plasma energies are probably lower. r²SCAN misplaces the f levels of Pa, so the transitions from or to them are unreliable.", "The lowest plasmon is taken as the first energy at which ε₁ rises through zero with an ε₂ under 2, or under 5 if that zero is sharp. The strongest peak of energy loss can lie far higher.", "The remaining notes are on the crystal's structure and ground state.", "Few compounds of Pa have been made, so a missing competing phase is likelier than usual."], "caution": "The crystal's structure or ground state is in some doubt; see the notes after the results.", "values": {"unscreened_plasma_energy_of_free_electrons_eV": 1.56, "least_unscreened_plasma_energy_over_polarisations_eV": 0.66, "polarisation_of_plasmon_and_onset": "across c", "lowest_plasmon_eV": 0.99, "interband_onset_eV": null, "width_of_clear_window_above_plasmon_eV": 3.31, "reflectance_percent": {"450 nm": 8, "550 nm": 9, "633 nm": 8, "650 nm": 8}, "permittivity_at_633_nm": {"ε1": 2.6, "ε2": 0.9}, "interband_ε2": {"0.5 eV": 12, "0.75 eV": 3.6, "1 eV": 1.9, "1.25 eV": 0.76, "1.5 eV": 1.1, "2 eV": 0.85, "3 eV": 0.02, "5 eV": 2.5}, "colour_CIELAB": {"L*": 34, "a*": 3, "b*": 2, "C*": 4}, "sunlight_absorbed_by_an_opaque_piece_percent": 84, "daylight_through_a_10_nm_film_percent": 91, "width_of_hyperbolic_range_eV": 0.05, "absorption_of_a_small_sphere_in_water_um2_per_um3": {"400 to 700 nm": 3.4, "700 to 1350 nm": 7.0}, "mean_interband_ε2_from_800_to_2500_nm": 3.1}, "structure": {"cell": {"a": 4.421, "c": 23.804}, "sites": [["Cs", "4e", 0, 0, 0.1919], ["Rb", "2a", 0, 0, 0], ["Pa", "4e", 0, 0, 0.4083], ["O", "2b", 0, 0, 0.5], ["O", "4e", 0, 0, 0.3239], ["O", "8g", 0, 0.5, 0.0906]], "relaxed_in": "r²SCAN", "starting_structure": "a calculated one from the Alexandria database"}, "ground_state": {"method": "r²SCAN", "program": "dft", "energy_above_hull_meV_per_atom": 31, "magnetic_order": "none"}, "notes_on_the_results": {"notes": ["The free electrons' plasma energy is 1.56 eV (1.9 across c and 0.7 along c). The plasmon is given for light polarised across c, where the crystal conducts best. With the transitions between bands, the lowest plasmon lies at 0.99 eV, where that polarisation's ε₁ rises through zero and ε₂, with the free electrons' part, is 0.48. By axis, the lowest plasmons are: 0.99 eV across c and none under 8 eV (a zero at 1.25 eV is too damped) along c.", "Up to 8 eV, the mean ε₂ of the transitions between bands has 5 peaks, of which the lowest in energy and the most prominent are 12 at 0.4 eV, 3.0 at 4.8 eV, 3.8 at 6.2 eV and 4.1 at 7.4 eV. For light polarised across c, the ε₂ of the transitions between bands is already over 1 at 0.3 eV, the lowest energy that is looked at, so no onset is given. But it falls under 1 higher up. Counting only energies below 5 eV, it stays there longest from 0.52 eV, and that stretch ends at 4.30 eV. It stays under 1 from the plasmon up to 4.30 eV, which is a clear window of 3.31 eV.", "At 633 nm, depending on the polarisation, it reflects 7% across c and 10% along c, a contrast of 3 points.", "Between 0.5 and 5 eV, a small sphere of it in water absorbs with its most prominent peak at 0.72 eV, where its cross-section for each volume is 33 μm² per μm³ and ε is −3.2 + 1.6i for the polarisation that absorbs most. The sphere's plasmon needs ε₁ near −3.5 and a small ε₂.", "From 0.3 eV, the lowest energy that is looked at, to 0.35 eV the crystal is hyperbolic: ε₁ is negative for one polarisation and positive for another, and in both larger in size than ε₂. The loss matters least at 0.30 eV, where ε is −30 + 14i across c and 24 + 18i along c. Its upper end is set by the positive ε₁, and just beyond it ε is 25 + 26i along c.", "The remaining notes are on the crystal's structure and ground state.", "The ground state's Fermi level lies about 0.4 eV below a gap of about 3.4 eV, with 1 hole between them for every 12 atoms.", "By the formula's charges, its anions' p bands have holes, which r²SCAN tends to spread too far. A real crystal would probably trap those, on single anions or between two, and so have a gap.", "Spin–orbit coupling takes the ground state's density of states at the Fermi level from 0.47 to 0.31 per eV per atom."]}, "run_times": {"this_property": ["r²SCAN single point with independent-particle optics (12 atoms, 256 k-points, 128-point k-mesh for the optics, 140 bands, k·p interpolation between the k-points): 89 s on 4 vCPUs (Intel Xeon)."]}}